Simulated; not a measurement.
{"formula": "Y11Mg9Ni4", "space_group": "Cmmm", "property": "relaxed structure and formation energy", "method": {"name": "r²SCAN", "program": "dft", "known_error": "On alloys and other crystals with few anions or none in our tests, it missed measured formation enthalpies by 0.05 eV per atom and volumes by 1.5% on average. Its competing phases and elements may have used any of our builds. Put on one zero, their energies agreed within 0.13 meV per atom in nine of ten, but about one magnetic run in fifty ended in another state."}, "notes": ["A learned potential took the relaxation's first steps, and DFT finished it. No distortion of lower symmetry was looked for, except any that an order of spins or orbitals brings, so the crystal may be unstable against one.", "The hull is built from a list of measured and predicted phases of these elements, in the same method. Most of those were relaxed by a learned potential and then loosely by DFT, which in a few left the potential's cell as it was.", "In our tests the cohesive energies of 22 transition metals missed by 0.4 eV per atom on average, and a compound carries its elements' errors in proportion.", "The states at the Fermi level are averaged over about 0.1 eV.", "A label such as Y1 counts that element's sites, in the structure's order.", "The formation energy is relative to hcp Y (ferromagnetic in r²SCAN, unlike the real metal; the moments lower that metal by about 40 meV per Y atom), hcp Mg and ferromagnetic fcc Ni.", "Our list of phases has no other structure of this formula, so none was compared."], "caution": "Some of these results are doubtful; see the notes after them.", "values": {"formation_energy_eV_per_atom": -0.204, "energy_above_hull_meV_per_atom": 5, "cohesive_energy_eV_per_atom": 3.51, "band_gap_eV": 0.0, "states_at_fermi_level_per_eV_per_atom": 0.92, "unenhanced_sommerfeld_coefficient_mJ_per_K2_per_mol_of_atoms": 2.16, "density_g_per_cm3": 4.04, "volume_Å3_per_atom": 24.49, "magnetic_order": "ferromagnetic", "kind_of_order_is_decided_in_this_method": false, "net_moment_μB_per_formula_unit": 1.1, "dimensions_of_bonding": 3, "is_polar": false, "nearest_neighbours_Å": {"Y–Ni": 2.75, "Mg–Ni": 3.05, "Y–Mg": 3.17}, "neighbours": {"Y1": "8 Mg at 3.24 Å and 4 Y (2 at 3.46 and 2 at 3.60 Å) [cuboctahedron]", "Y2": "4 Ni at 2.91 Å, 6 Mg (2 at 3.27 and 4 at 3.38 Å) and 2 Y at 3.60 Å", "Y3": "8 Mg (4 at 3.31 and 4 at 3.43 Å) and 5 Y (1 at 3.46, 2 at 3.60 and 2 at 3.71 Å)", "Y4": "4 Ni at 2.88 Å, 6 Mg (2 at 3.34 and 4 at 3.46 Å) and 2 Y at 3.60 Å", "Y5": "2 Ni at 2.75 Å (82° apart), 6 Mg (2 at 3.17, 2 at 3.22 and 2 at 3.50 Å) and 6 Y at 3.60 to 3.80 Å", "Mg1": "4 Ni at 3.10 Å, 8 Y (4 at 3.27 and 4 at 3.34 Å) and 2 Mg at 3.60 Å", "Mg2 and Mg3": "3 Mg (1 at 3.09 to 3.10 and 2 at 3.60 Å), 1 Ni at 3.05 to 3.18 Å and 8 Y at 3.17 to 3.50 Å [distorted anticuboctahedron]", "Ni": "6 Y (2 at 2.75, 2 at 2.88 and 2 at 2.91 Å) and 3 Mg (1 at 3.05, 1 at 3.10 and 1 at 3.18 Å)"}, "shortest_distances_of_other_pairs_Å": {"Ni–Ni": 3.6}, "lowest_mixture_of_other_formulas": [{"formula": "Y4Mg3Ni2", "space_group": "P2/m", "share_of_atoms": 0.75, "formation_energy_eV_per_atom": -0.241, "structure_is_from": "OQMD"}, {"formula": "YMg", "space_group": "Pm-3m", "share_of_atoms": 0.25, "formation_energy_eV_per_atom": -0.112, "structure_is_from": "the Materials Project"}], "energy_above_that_mixture_meV_per_atom": 5}, "structure": {"cell": {"a": 14.69, "b": 22.215, "c": 3.602}, "sites": [["Y", "2a", 0, 0, 0], ["Y", "4g", 0.3139, 0, 0], ["Y", "4i", 0, 0.1556, 0], ["Y", "4i", 0, 0.3731, 0], ["Y", "8p", 0.2477, 0.334, 0], ["Mg", "2c", 0.5, 0, 0.5], ["Mg", "8q", 0.1051, 0.2599, 0.5], ["Mg", "8q", 0.1502, 0.0697, 0.5], ["Ni", "8q", 0.1474, 0.4002, 0.5]], "relaxed_in": "r²SCAN", "before_relaxation": {"source": "a calculated one from the Alexandria database", "space_group": "Cmmm", "cell": {"a": 14.648, "b": 22.237, "c": 3.614}, "sites": [["Y", "2a", 0, 0, 0], ["Y", "4g", 0.3127, 0, 0], ["Y", "4i", 0, 0.1558, 0], ["Y", "4i", 0, 0.373, 0], ["Y", "8p", 0.249, 0.3335, 0], ["Mg", "2c", 0.5, 0, 0.5], ["Mg", "8q", 0.1054, 0.2598, 0.5], ["Mg", "8q", 0.1494, 0.0703, 0.5], ["Ni", "8q", 0.148, 0.4009, 0.5]]}}, "notes_on_the_results": {"notes": ["The relaxed crystal is itself among the listed phases, one from Alexandria.", "The magnetic order is undecided, since the lowest states are too close to rank with confidence. DFT often gives a metal weak moments that the real one lacks, so this one's may not be real."]}, "run_times": {"relaxation_and_ground_state": ["The learned potential PET-OMat, first guess at the structure, which DFT may not use (24 atoms): 10 s on 4 vCPUs (AMD EPYC).", "r²SCAN single point (24 atoms, 20 k-points, spin-polarised): 37 s on 4 vCPUs (AMD EPYC).", "r²SCAN single point, 14 runs: from 9 s (24 atoms, 64 k-points, light settings) to 3.8 min (96 atoms, 16 k-points, spin-polarised, light settings) on 16 vCPUs, summing to 20 min.", "r²SCAN relaxation, 3 runs (24 atoms, spin-polarised): from 42 s (64 k-points, 5 steps) to 2.3 min (176 k-points, 3 steps) on 16 vCPUs, summing to 5.0 min.", "r²SCAN single point with band energies (24 atoms, 176 k-points, bands at 100 k-points, spin-polarised): 66 s on 16 vCPUs (AMD EPYC).", "Together these used 7.1 vCPU-hours."]}}